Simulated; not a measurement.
{"formula": "RuRh6Pt5", "space_group": "Immm", "property": "electric field gradients and quadrupole couplings", "method": {"name": "r²SCAN", "program": "dft", "known_error": "In our tests on 74 crystals, 83 quadrupole couplings of various elements lay typically 10% from the measured ones, and within 25% four times in five, though small ones can be far off."}, "notes": ["Spin–orbit coupling is left out, which can move the gradients at and beside Pt. In our tests it moved some heavy elements' by next to nothing, and Bi's in Bi₂Se₃ by over half."], "caution": "Some of these results are doubtful; see the notes after them.", "values": {"sites": null}, "structure": {"cell": {"a": 3.849, "b": 7.714, "c": 11.59}, "sites": [["Ru", "2a", 0, 0, 0], ["Rh", "4h", 0, 0.2564, 0.5], ["Rh", "8l", 0, 0.2473, 0.1649], ["Pt", "2d", 0.5, 0, 0.5], ["Pt", "4i", 0, 0, 0.3349], ["Pt", "4j", 0.5, 0, 0.1637]], "relaxed_in": "r²SCAN", "starting_structure": "a calculated one from the Alexandria database"}, "ground_state": {"method": "r²SCAN", "program": "dft", "energy_above_hull_meV_per_atom": 7, "magnetic_order": "none", "kind_of_order_is_decided_in_this_method": false}, "notes_on_the_results": {"notes": ["The gradients are for atoms at rest. Vzz is the tensor's principal value of largest size, in 10²¹ V/m², and η its asymmetry. A site's number counts its element's sites in the structure's order. None is given as a value, since a gradient at Pt didn't settle.", "At Pt1, Vzz = +1.87 along b and η = 0.20. A coarser mesh of k-points changes it by 6%.", "At Pt2, Vzz = +2.21 along b and η = 0.02. A coarser mesh of k-points changes it by 6%.", "The gradient at Pt3 didn't settle, since its Vzz of about +0.55 changes by 0.24 on a coarser mesh of k-points.", "By Löwdin's projections, Pt1's d orbitals hold 8.89 electrons, and dxy + dx²−y² − (dxz + dyz)/2 − dz² is −0.02, with z along the axis of Vzz; Pt2's d orbitals hold 8.86 electrons, and dxy + dx²−y² − (dxz + dyz)/2 − dz² is +0.01, with z along the axis of Vzz. These counts move charge from anions to cations, so they compare only between sites with like neighbours, and to about 0.03 electron. A positive imbalance makes Vzz more positive, but uneven p orbitals, which aren't counted, often outweigh it.", "Vzz at other sites: Ru −0.32, Rh1 +0.56, Rh2 −0.91.", "At another element's site that isn't called unsure, a coarser mesh of k-points may change the gradient by up to a quarter, or by 0.04 × 10²¹ V/m² where it is small.", "The remaining notes are on the crystal's structure and ground state.", "The magnetic order is undecided, since the lowest states are too close to rank with confidence."]}, "run_times": {"this_property": ["r²SCAN single point with electric field gradients, 2 runs (12 atoms, 800 eV cutoff): 34 s (540 k-points) and 77 s (1,080 k-points) on 16 vCPUs (Intel Xeon).", "r²SCAN single point (12 atoms, 540 k-points): 10 s on 16 vCPUs (AMD EPYC).", "Together these used 32 vCPU-minutes."]}}